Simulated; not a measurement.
{"formula": "Cr2ZrTaO8", "space_group": "Cmmm", "property": "relaxed structure and formation energy", "method": {"name": "r²SCAN", "program": "dft", "known_error": "On oxides and halides in our tests, it missed measured formation enthalpies by 0.07 eV per atom and volumes by 1% on average. Its competing phases and elements may have used any of our builds. Put on one zero, their energies agreed within 0.13 meV per atom in nine of ten, but about one magnetic run in fifty ended in another state."}, "notes": ["A learned potential took the relaxation's first steps, and DFT finished it. No distortion of lower symmetry was looked for, except any that an order of spins or orbitals brings, so the crystal may be unstable against one.", "The values with spin–orbit coupling rest on a further run, with no atom moved and the spins started along c. All the others leave it out.", "The hull is built from a list of measured and predicted phases of these elements, in the same method. Most of those were relaxed by a learned potential and then loosely by DFT, which in a few left the potential's cell as it was.", "In our tests the cohesive energies of 22 transition metals missed by 0.4 eV per atom on average, and a compound carries its elements' errors in proportion.", "The states at the Fermi level are averaged over about 0.1 eV.", "A label such as O1 counts that element's sites, in the structure's order.", "Our list of phases has no other structure of this formula, so none was compared.", "Without a U, r²SCAN can turn an insulating oxide or halide with moments into a metal.", "r²SCAN can give a metal moments that are too large, or that the real one lacks, and can choose the wrong order."], "structure": {"cell": {"a": 6.544, "b": 6.535, "c": 6.162}, "sites": [["Cr", "4k", 0, 0, 0.2501], ["Zr", "2b", 0.5, 0, 0], ["Ta", "2c", 0.5, 0, 0.5], ["O", "4g", 0.1831, 0, 0], ["O", "4h", 0.1931, 0, 0.5], ["O", "8n", 0, 0.2982, 0.2623]], "relaxed_in": "r²SCAN", "before_relaxation": {"source": "a calculated one from the Alexandria database", "space_group": "Cmmm", "cell": {"a": 6.659, "b": 6.659, "c": 6.253}, "sites": [["Cr", "4k", 0, 0, 0.2511], ["Zr", "2b", 0.5, 0, 0], ["Ta", "2c", 0.5, 0, 0.5], ["O", "4g", 0.1847, 0, 0], ["O", "4h", 0.195, 0, 0.5], ["O", "8n", 0, 0.3009, 0.2632]]}}, "values": {"formation_energy_eV_per_atom": -2.829, "energy_above_hull_meV_per_atom": 69, "cohesive_energy_eV_per_atom": 6.44, "band_gap_eV": 0.0, "states_at_fermi_level_per_eV_per_atom": 0.27, "unenhanced_sommerfeld_coefficient_mJ_per_K2_per_mol_of_atoms": 0.64, "density_g_per_cm3": 6.35, "volume_Å3_per_atom": 10.98, "magnetic_order": "ferromagnetic", "kind_of_order_is_decided_in_this_method": true, "net_moment_μB_per_formula_unit": 5.0, "formation_energy_with_spin_orbit_eV_per_atom": -2.828, "band_gap_with_spin_orbit_eV": 0.0, "states_at_fermi_level_with_spin_orbit_per_eV_per_atom": 0.27, "dimensions_of_bonding": 3, "is_polar": false, "nearest_neighbours_Å": {"Cr–O": 1.95, "Ta–O": 1.97, "Zr–O": 2.07}, "neighbours": {"Cr": "6 O (4 at 1.95 and 2 at 1.99 Å) [CrO₆ octahedron, angles 76 to 103°]", "Zr": "6 O (2 at 2.07 and 4 at 2.09 Å) [ZrO₆ octahedron, angles 78 to 102°]", "Ta": "6 O (4 at 1.97 and 2 at 2.01 Å) [TaO₆ octahedron, angles 84 to 96°]", "O1": "2 Cr at 1.95 Å and 1 Zr at 2.07 Å", "O2": "2 Cr at 1.99 Å and 1 Ta at 2.01 Å", "O3": "1 Cr at 1.95 Å, 1 Ta at 1.97 Å and 1 Zr at 2.09 Å"}, "shortest_distances_of_other_pairs_Å": {"Cr–Cr": 3.08, "Zr–Ta": 3.08, "Cr–Ta": 3.61, "Cr–Zr": 3.61}, "lowest_mixture_of_other_formulas": [{"formula": "CrTaO4", "space_group": "I4_1md", "share_of_atoms": 0.5, "formation_energy_eV_per_atom": -2.834, "structure_is_from": "the Materials Project"}, {"formula": "CrO2", "space_group": "P4_2/mnm", "share_of_atoms": 0.25, "formation_energy_eV_per_atom": -2.185, "structure_is_from": "the Materials Project"}, {"formula": "ZrO2", "space_group": "P2_1/c", "share_of_atoms": 0.25, "formation_energy_eV_per_atom": -3.742, "structure_is_from": "the Materials Project"}], "energy_above_that_mixture_meV_per_atom": 69}, "notes_on_the_results": {"notes": ["Through its 6 O, Cr shares edges with 2 Cr, and corners with 4 Zr and 4 Ta. Through its 6 O, Zr shares edges with 2 Ta, and corners with 8 Cr. Through its 6 O, Ta shares edges with 2 Zr, and corners with 8 Cr.", "The formation energy is relative to antiferromagnetic bcc Cr, ω-Zr (lower in r²SCAN than its usual form), bcc Ta and O₂ molecules.", "Its Fermi level lies about 0.6 eV below a gap of about 0.8 eV, with 1 hole between them for every 12 atoms."]}, "run_times": {"relaxation_and_ground_state": ["The learned potential PET-OMat, first guess at the structure, which DFT may not use (12 atoms): 16 s on 4 vCPUs (AMD EPYC).", "r²SCAN single point, 7 runs (12 atoms): from 9 s (72 k-points, spin-polarised) to 31 s (192 k-points, spin-polarised, light settings) on 4 vCPUs, summing to 1.9 min.", "r²SCAN single point, 15 runs (spin-polarised): from 6 s (24 atoms, 5×5×5 k-mesh, light settings) to 48 s (48 atoms, 160 k-points) on 16 vCPUs, summing to 3.6 min.", "r²SCAN relaxation, 3 runs (spin-polarised): from 12 s (12 atoms, 256 k-points, 6 steps) to 72 s (24 atoms, 144 k-points, 6 steps) on 16 vCPUs (Intel Xeon), summing to 2.1 min.", "r²SCAN single point with band energies, 2 runs (12 atoms, 640 k-points, spin-polarised): 11 s (bands at 260 k-points) and 21 s (bands at 10 k-points) on 16 vCPUs.", "r²SCAN single point with density of states (12 atoms, 245 k-points, 1,960-point k-mesh for the density of states, spin-polarised): 13 s on 16 vCPUs (Intel Xeon).", "r²SCAN+SOC single point with density of states (12 atoms, 245 k-points, 1,960-point k-mesh for the density of states): 86 s on 16 vCPUs (Intel Xeon).", "Together these used 2.3 vCPU-hours."]}}